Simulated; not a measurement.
{"formula": "Pd2Pt3Cu", "space_group": "C2/c", "property": "optical response and colour of a metal", "method": {"name": "r²SCAN", "program": "dft", "known_error": "In our tests on 21 metals, its reflectance near 633 nm missed the measured one by 4 percentage points in the median, but by 19 to 28 in copper, TiN and AuAl₂, and in an earlier test by 38 in VN."}, "notes": ["The spectrum is that of independent particles, without local fields or spin–orbit coupling. The free electrons' damping isn't calculated, but taken as 0.1 eV. The transitions between bands are smeared by 0.1 eV, and their lifetimes, which would smooth peaks and dips, are left out.", "A reflectance is a flat surface's at normal incidence, and the colour is that of its mirror reflection in daylight. They and ε are means over polarisations. The film is free-standing and has that mean ε, and the sunlight is AM1.5G. The sphere is far smaller than the wavelength, and a value for a range is a mean over photon energy.", "The lowest plasmon is taken as the first energy at which ε₁ rises through zero with an ε₂ under 2, or under 5 if that zero is sharp."], "caution": "The crystal's structure or ground state is in some doubt; see the notes after the results.", "structure": {"cell": {"a": 13.378, "b": 5.487, "c": 4.77, "beta": 90.22}, "sites": [["Pd", "8f", 0.1629, 0.1231, 0.0799], ["Pt", "4e", 0, 0.3668, 0.25], ["Pt", "8f", 0.1651, 0.3745, 0.5801], ["Cu", "4e", 0, 0.8737, 0.25]], "relaxed_in": "r²SCAN", "starting_structure": "a calculated one from the Alexandria database"}, "values": {"unscreened_plasma_energy_of_free_electrons_eV": 4.47, "least_unscreened_plasma_energy_over_polarisations_eV": 3.71, "polarisation_of_plasmon_and_onset": "in the direction in which the crystal conducts best", "lowest_plasmon_eV": null, "interband_onset_eV": null, "reflectance_percent": {"450 nm": 69, "550 nm": 73, "633 nm": 76, "650 nm": 76}, "permittivity_at_633_nm": {"ε1": -20, "ε2": 20}, "interband_ε2": {"0.5 eV": 185, "0.75 eV": 108, "1 eV": 63, "1.25 eV": 39, "1.5 eV": 29, "2 eV": 19, "3 eV": 10, "5 eV": 4.4}, "plasmonic_quality_−ε1/ε2_at_633_nm": 1.0, "colour_CIELAB": {"L*": 88, "a*": 1, "b*": 4, "C*": 4}, "sunlight_absorbed_by_an_opaque_piece_percent": 22, "daylight_through_a_10_nm_film_percent": 20, "width_of_hyperbolic_range_eV": 0.0, "absorption_of_a_small_sphere_in_water_um2_per_um3": {"400 to 700 nm": 13, "700 to 1350 nm": 2.2}, "mean_interband_ε2_from_800_to_2500_nm": 76}, "ground_state": {"method": "r²SCAN", "program": "dft", "energy_above_hull_meV_per_atom": 21, "magnetic_order": "none"}, "notes_on_the_results": {"notes": ["The free electrons' plasma energy is 4.47 eV (4.9 along b, 4.7 at 20° from c and 3.7 at 21° from a). The plasmon is given for light polarised in the direction in which the crystal conducts best. That polarisation's ε₁ first rises through zero at 7.19 eV, but with an ε₂ of 3.5 that is too damped to count as a plasmon. With such a loss a zero counts only if its width is under a fifth of its energy, and this one's width is more than that energy. That polarisation has no plasmon up to 24 eV.", "For light polarised in the direction in which the crystal conducts best, the ε₂ of the transitions between bands is already over 1 at 0.3 eV, the lowest energy that is looked at, so no onset is given.", "The absorption of a small sphere of it in water has no strong, clear peak between 0.5 and 5 eV, but rises to 112 μm² per μm³ by 5 eV. The sphere's plasmon needs ε₁ near −3.5 and a small ε₂.", "From 7.19 eV to 7.55 eV, ε₁ is negative for one polarisation and positive for another. But to count as hyperbolic it has to be larger in size than ε₂ in both, and no such range is 0.05 eV wide. Within that stretch it comes nearest at 7.36 eV, where ε is −0.15 + 3.4i at 16° from a and 0.14 + 3.4i along b.", "The remaining notes are on the crystal's structure and ground state.", "Another structure of this formula, one from OQMD in space group P-3m1, lies 8 meV per atom below the crystal."]}, "run_times": {"this_property": ["r²SCAN single point with independent-particle optics (12 atoms, 336 k-points, 168-point k-mesh for the optics, 215 bands, k·p interpolation between the k-points): 34 s on 16 vCPUs (AMD EPYC)."]}}